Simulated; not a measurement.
{"formula": "MgIrB4", "space_group": "Pbam", "property": "Mössbauer parameters", "of": {"nucleus": "193Ir"}, "method": {"name": "r²SCAN", "program": "dft", "known_error": "These runs use's own PAW data, which differ from the ground state's."}, "notes": ["Spin–orbit coupling is left out, which can move the gradients at and beside Ir. In our tests it moved some heavy elements' by next to nothing, and Bi's in Bi₂Se₃ by over half."], "structure": {"cell": {"a": 5.869, "b": 11.279, "c": 3.438}, "sites": [["Mg", "4g", 0.1285, 0.1505, 0], ["Ir", "4g", 0.1506, 0.4031, 0], ["B", "4h", 0.0202, 0.6943, 0.5], ["B", "4h", 0.1143, 0.5497, 0.5], ["B", "4h", 0.1335, 0.9729, 0.5], ["B", "4h", 0.1994, 0.8134, 0.5]], "relaxed_in": "r²SCAN", "starting_structure": "a calculated one from the Alexandria database"}, "values": {"sites": {"Ir": {"isomer_shift_mm_per_s": 0.16, "quadrupole_splitting_mm_per_s": 1.33, "Vzz_1e21_V_per_m2": 8.46, "asymmetry": 0.35, "Vzz_axis": "along c"}}}, "ground_state": {"method": "r²SCAN", "program": "dft", "energy_above_hull_meV_per_atom": 58, "magnetic_order": "none"}, "notes_on_the_results": {"notes": ["The parameters are for atoms at rest. Velocities are for the γ ray of 73 keV. The splitting has the sign of eQVzz, for the ground level's tabulated quadrupole moment Q of +751 mb (Stone, IAEA, INDC(NDS)-0833, 2021).", "By Löwdin's projections in the DFT code, Ir's d orbitals hold 7.76 electrons, and dxy + dx²−y² − (dxz + dyz)/2 − dz² is +0.35, with z along the axis of Vzz. These counts move charge from anions to cations, so they compare only between sites with like neighbours, and to about 0.03 electron. A positive imbalance makes Vzz more positive, but uneven p orbitals, which aren't counted, often outweigh it.", "The isomer shift is against Ir metal, from the density at the nucleus by a straight line that is fitted to the measured shifts of 7 sites. So few sites make the known error itself unsure, and five of them are complex ions, which we calculated in salts of our own choice."]}, "run_times": {"this_property": ["r²SCAN single point with electric field gradients (24 atoms, 832 k-points): 67 s on 4 vCPUs (Intel Xeon).", "r²SCAN single point with electric field gradients on a coarser k-mesh as a check (24 atoms, 360 k-points): 44 s on 4 vCPUs (Intel Xeon).", "r²SCAN single point (24 atoms, 360 k-points): 12 s on 16 vCPUs (AMD EPYC).", "Together these used 11 vCPU-minutes."]}}